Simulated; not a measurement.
{"formula": "KInBr4", "space_group": "Pnna", "property": "point defect", "of": {"defect": "Sn on In's site"}, "method": {"name": "HSE06 supercell at one k-point, with the atoms held where r²SCAN+rVV10 left them after a search in PBEsol, and corrected for its size", "program": "VASP 6.6.1, with our DFT code for the band gap and the permittivities, and pydefect 0.10.1 for the correction"}, "notes": ["Charges from +1 to −1 were calculated, in a supercell of 48 atoms whose images lie 12.9 Å apart. There, at one mean-value k-point, away from Γ, VASP relaxed twelve defect structures with PBEsol, and then, with r²SCAN+rVV10, the best at each charge that the defect held. A relaxation stops, often at its first step in the second functional, once it is predicted to gain under 4 meV more in the first or 8 meV in the second, and that gain is counted. One that runs out of steps may have up to 50 meV left. The size correction (after Kumagai and Oba) uses a static permittivity of 5.0 to 5.7 by axis.", "Only the nearest neighbours are listed, so longer bonds may be left out.", "The remaining notes are on the crystal's structure and ground state.", "The gap of a halide in r²SCAN+rVV10 is typically 25 to 35% too narrow, by our tests."], "caution": "Some of these results are doubtful; see the notes after them.", "values": {"host_band_gap_eV": 4.1, "stable_charges": [1, 0, -1], "transition_levels": [{"charges": "+1/0", "above_valence_band_eV": 2.4, "below_conduction_band_eV": 1.7}, {"charges": "0/-1", "above_valence_band_eV": 2.62, "below_conduction_band_eV": 1.48}]}, "structure": {"cell": {"a": 7.864, "b": 10.199, "c": 10.325}, "sites": [["K", "4d", 0.177, 0.25, 0.25], ["In", "4c", 0.25, 0, 0.6793], ["Br", "8e", 0.0049, 0.546, 0.3208], ["Br", "8e", 0.1521, 0.6923, 0.9549]], "relaxed_in": "r²SCAN+rVV10", "starting_structure": "a measured one from the Crystallography Open Database"}, "ground_state": {"method": "r²SCAN+rVV10", "program": "our DFT code", "energy_above_hull_meV_per_atom": 0, "magnetic_order": "none"}, "notes_on_the_results": {"notes": ["VASP then ran HSE06 on three of the defect's structures and on the perfect cell, with the atoms held. Those are the states that were stable in r²SCAN or might become so, and the hybrid hasn't tested any other charge. The valence-band top is the perfect cell's highest level, moved by r²SCAN's step from its k-point to the true top, and the gap of 4.1 eV is HSE06's by our DFT code.", "As the Fermi level rises through the gap, the defect's charge goes from +1 to 0, then −1. (+1/0) lies 2.40 eV above the valence-band top and 1.70 eV below the conduction-band bottom. (0/−1) lies 2.62 eV above the valence-band top and 1.48 eV below the conduction-band bottom.", "Counting from the valence-band top, the study from r²SCAN+rVV10's energies, in the same gap, has (+1/0) at 2.24 eV; (0/−1) at 2.54 eV.", "At a charge of +1, it has 4 Br at 2.46 Å, where In had 4 Br at 2.52 Å. At a charge of 0, with one unpaired electron and 76% of the atoms' spin on one Sn and two Br, it has 4 Br at 2.60 to 2.67 Å, where In had 4 Br at 2.52 Å, and lies 0.3 Å off the site. At a charge of −1, it has 4 Br at 2.70 to 3.05 Å, where In had 4 Br at 2.52 Å, and lies 0.8 Å off the site, and one Br atom has moved 1.3 Å off its site.", "The charge 0 is stable by only 0.11 eV, which is within this method's error, so it may not be stable at all. HSE06 often makes so wide a gap too narrow, by a few tenths of an eV or, in the widest, by over 2 eV, so levels may lie further from one edge or both than is given, and one just inside the true gap may be missed."], "on_the_method": {"known_error": "Twenty donors' levels were 0.13 eV from measured ones on average, but the eight deeper than 0.1 eV were 0.3 off and the worst 1.2."}}, "run_times": {"this_property": ["Our DFT code, r²SCAN single point (24 atoms, 3×3×3 k-mesh): 20 s on 4 vCPUs (AMD EPYC).", "Our DFT code, r²SCAN single point (24 atoms, 54 k-points): 12 s on 16 vCPUs (AMD EPYC).", "Our DFT code, r²SCAN single point with band energies (24 atoms, 3×3×3 k-mesh, bands at 47 k-points): 15 s on 16 vCPUs (AMD EPYC).", "Our DFT code, r²SCAN single point with band energies (24 atoms, 3×3×3 k-mesh, bands at 4 k-points): 34 s on 4 vCPUs (AMD EPYC).", "Our DFT code, HSE06 single point (24 atoms, 8 k-points): 1.8 min on 32 vCPUs (Intel Xeon).", "Our DFT code, r²SCAN single point with band energies (24 atoms, 36 k-points, bands at 4 k-points): 8 s on 16 vCPUs (AMD EPYC).", "Our DFT code, r²SCAN DFPT Γ-point phonons, permittivity and Born charges with their ground state (24 atoms, 3×3×3 k-mesh, further k-points of its own for the field's response): 1.8 min on 16 vCPUs (Intel Xeon).", "pydefect, finite-size charge corrections, 13 runs: 2 to 3 s each on 4 vCPUs, summing to 32 s.", "Its runs, timed or not, include those on the perfect crystal, and the semilocal search for the defect's structures."]}}